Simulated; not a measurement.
{"formula": "HgIn4P4S", "space_group": "R3m", "property": "surface energy and band edges", "of": {"face": "(1 0 -1 4)", "terminations": ["InP, with InS at 0.71 Å, InP at 1.39 Å and InP at 2.08 Å beneath it as cut", "HgP, with InP at 0.68 Å and InP at 1.37 Å beneath it as cut"]}, "method": {"name": "r²SCAN+rVV10 on a slab", "program": "dft"}, "notes": ["The cut breaks 8.2 In–P (2.54 to 2.56 Å) and 2.7 Hg–S (2.63 Å) bonds per nm², for the two new faces together.", "The slab's two sides differ, so its energy and stress are their means, and any pair of numbers is in the order of the terminations.", "The slab is bare and stoichiometric. A learned potential (PET-OMat) chose its cut.", "The values leave out spin–orbit coupling.", "The remaining notes are on the crystal's structure and ground state.", "Without spin–orbit coupling, a narrow gap in r²SCAN+rVV10 of a compound of Sb, Te, Hg or Tl can be too wide as well as too narrow."], "caution": "Some of these results are doubtful; see the notes after them.", "structure": {"cell": {"a": 4.158, "c": 51.099}, "sites": [["Hg", "3a", 0, 0, 0], ["In", "3a", 0, 0, 0.1974], ["In", "3a", 0, 0, 0.3976], ["In", "3a", 0, 0, 0.5969], ["In", "3a", 0, 0, 0.7975], ["P", "3a", 0, 0, 0.0481], ["P", "3a", 0, 0, 0.2474], ["P", "3a", 0, 0, 0.4477], ["P", "3a", 0, 0, 0.8475], ["S", "3a", 0, 0, 0.6455]], "relaxed_in": "r²SCAN+rVV10", "starting_structure": "a calculated one, made by putting other elements into a structure from the Materials Project or the Crystallography Open Database and relaxing it with the learned potential PET-OMat", "slab": {"atoms": 100, "thickness_A": 17.3, "surface_cell": {"a": 8.32, "b": 17.7, "gamma": 90.0}}}, "values": {"mean_surface_energy_J_per_m2": null, "ionisation_energy_eV": null, "electron_affinity_eV": null}, "ground_state": {"method": "r²SCAN+rVV10", "program": "dft", "energy_above_hull_meV_per_atom": 26, "magnetic_order": "none"}, "notes_on_the_results": {"notes": ["As cut, the slab has an electric field inside, from a polar cut or from charge that passes between its sides, and it wasn't relaxed. Another termination of this face needn't have one. Such a field tilts a slab's levels, and makes its energy depend on its thickness. So its figures are unreliable, and none is given as a value."], "on_the_method": {"known_error": "None applies, since it gives no value."}}, "run_times": {"this_property": ["The learned potential PET-OMat, first guess at the structure, which DFT may not use (10 atoms): 15 s on 4 vCPUs (AMD EPYC).", "The learned potential PET-OMat, screening and relaxations of candidate slabs, 5 runs (at most 128 atoms): from 35 s (1 face) to 7.9 min (14 faces) on 16 vCPUs, summing to 13 min.", "r²SCAN+rVV10 relaxation in a fixed cell, 4 runs (cell with vacuum): from 65 s (50 atoms, 6 k-points, 5 steps) to 2.7 min (80 atoms, 6 k-points, 7 steps) on 16 vCPUs (AMD EPYC), summing to 7.5 min.", "r²SCAN+rVV10 single point, 30 runs: from 16 s (10 atoms, 119 k-points) to 14 min (100 atoms, 28 k-points, cell with vacuum) on 16 vCPUs (AMD EPYC), summing to 77 min.", "r²SCAN+rVV10 single point (10 atoms, 136 k-points): 42 s on 4 vCPUs (AMD EPYC).", "r²SCAN+rVV10 single point with band energies, 2 runs (80 atoms, cell with vacuum): 2.6 min (7 k-points, bands at 15 k-points) and 3.5 min (8 k-points, bands at 17 k-points) on 16 vCPUs (AMD EPYC).", "r²SCAN+rVV10 single point with band energies (10 atoms, 100 k-points, bands at 1 k-point): 13 s on 4 vCPUs (AMD EPYC).", "HSE06 single point with band energies (10 atoms, 100 k-points, bands at 1 k-point): 56 s on 16 vCPUs (AMD EPYC).", "HSE06 single point, 2 runs (50 atoms, cell with vacuum): 18 min (3 k-points) and 41 min (4 k-points) on 16 vCPUs (AMD EPYC).", "Together these used 44 vCPU-hours.", "These runs were for 9 cuts of its faces together."]}}